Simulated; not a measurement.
{"formula": "KBaZnF6", "space_group": "P312", "property": "band gap", "method": {"name": "HSE06, without phonons or spin–orbit coupling", "program": "The DFT code, with its own PAW data", "known_error": "We have no test on such magnets, and in our tests on 44 magnetic insulators of 3d metals HSE06 missed the measured gap by 0.7 eV on average."}, "notes": ["The remaining notes are on the crystal's structure and ground state.", "Without a U, r²SCAN can turn an insulating oxide or halide with moments into a metal.", "r²SCAN can give a metal moments that are too large, or that the real one lacks, and can choose the wrong order."], "caution": "The crystal's structure or ground state is in some doubt; see the notes after the results.", "values": {"band_gap_eV": 0.73, "gap_type": null, "least_direct_gap_eV": null, "sizes_of_the_largest_moments_within_atomic_spheres_μB": {"Zn": 0.29, "F": 0.12}}, "structure": {"cell": {"a": 5.947, "c": 5.249}, "sites": [["K", "1a", 0, 0, 0], ["Ba", "1d", "1/3", "2/3", 0.5], ["Zn", "1e", "2/3", "1/3", 0], ["F", "6l", 0.4095, 0.056, 0.7855]], "relaxed_in": "r²SCAN", "starting_structure": "a calculated one from the Alexandria database"}, "ground_state": {"method": "r²SCAN", "program": "dft", "energy_above_hull_meV_per_atom": 116, "band_gap_eV": 0.0, "magnetic_order": "ferromagnetic"}, "notes_on_the_results": {"notes": ["By itself the majority spin has a gap of 8.47 eV, and the minority spin one of 0.73.", "The band edges were sought over the whole zone, but the least direct gap wasn't.", "HSE06's state is the lowest that the DFT code found in a search among other orbitals, spin states and valences, in the ground state's cell and magnetic order.", "It lies 22 meV per atom below the state that HSE06 reaches without a search, which has no gap.", "Its orbitals appear to be complex ones, which carry currents even without spin–orbit coupling, since the DFT code gave up the symmetry between k and −k for them.", "Exact exchange can favour those in a structure that is held symmetric, whereas a distortion might favour real orbitals, with another gap.", "The search can miss a lower state, and doesn't try orders of the charges or orbitals that need a larger cell.", "The gap is from a k-mesh of 96 points, and changes by under 1% on one of 288.", "The structure was relaxed as a metal's, since r²SCAN leaves it no gap.", "The remaining notes are on the crystal's structure and ground state.", "The Zn ions lie on a symmetry axis and, by a rough count from the net moment, may have their d level partly filled. Uniform strains that split it led to no clearly lower state, but no run started from a Jahn–Teller distortion that alternates from ion to ion. So r²SCAN could have missed a gap that needs such a distortion, or an order of the orbitals or charges."]}, "run_times": {"this_property": ["HSE06 single point (9 atoms, 96 k-points, spin-polarised): 45 s on 16 vCPUs (Intel Xeon).", "HSE06 search for a lower state of the electrons (9 atoms, 96 k-points, spin-polarised): 19 min on 16 vCPUs (Intel Xeon).", "HSE06 single point with a search for the band edges (9 atoms, 96 k-points, spin-polarised): 4.5 min on 16 vCPUs (Intel Xeon).", "HSE06 single point with a search for the band edges, on a denser k-mesh (9 atoms, 288 k-points, spin-polarised): 12 min on 16 vCPUs (Intel Xeon).", "Together these used 9.6 vCPU-hours."]}}